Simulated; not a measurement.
{"formula": "Pu2CuSi2", "space_group": "C2/m", "property": "relaxed structure and formation energy", "method": {"name": "r²SCAN", "program": "dft", "known_error": "On compounds of Pa to Cm in our tests, with or without rVV10, it missed over 50 measured formation enthalpies by 0.07 to 0.08 eV per atom and 147 volumes by 2.2% on average."}, "notes": ["A learned potential took the relaxation's first steps, and DFT finished it. No distortion of lower symmetry was looked for, except any that an order of spins or orbitals brings, so the crystal may be unstable against one.", "The values with spin–orbit coupling rest on a further run, with no atom moved and the spins started along c. All the others leave it out. With Pa to Cm we haven't tested the coupling's effect on the formation energy against measurement, and it can differ much between functionals and between programs.", "The hull is built from a list of measured and predicted phases of these elements, in the same method. Most of those were relaxed by a learned potential and then loosely by DFT, which in a few left the potential's cell as it was.", "In our tests the cohesive energies of 22 transition metals missed by 0.4 eV per atom on average, and a compound carries its elements' errors in proportion.", "In our tests the cohesive energies of Th to Cm missed by up to 1 eV per atom.", "The density takes Pu's mass number as 244.", "The states at the Fermi level are averaged over about 0.1 eV.", "A label such as Pu1 counts that element's sites, in the structure's order.", "Our list of phases has no other structure of this formula, so none was compared.", "A partly filled 5f shell has several states in r²SCAN, and a calculation can end in one that is up to 0.1 eV per atom above the lowest, with another gap and another ranking of the magnetic orders. In our tests, r²SCAN's volumes for metals with moments on plutonium ran from 6% too small to 10% too large.", "The moments on plutonium are the spins alone, without the orbital moment, which opposes the spin and is usually as large or larger. The real moments on plutonium, and their order, may be quite different, and in many such metals they vanish. With five 5f electrons plutonium's real moment is about 1 μB at most, and with six it is zero, so a larger spin here doesn't mean a larger real moment.", "Plutonium has no stable isotope, so this crystal is radioactive.", "DFT can miss strong correlation in the 5f bands of plutonium, so the real states at the Fermi level may be quite different.", "r²SCAN can give a metal moments that are too large, or that the real one lacks, and can choose the wrong order."], "values": {"formation_energy_eV_per_atom": -0.565, "energy_above_hull_meV_per_atom": 8, "cohesive_energy_eV_per_atom": 4.51, "band_gap_eV": 0.0, "states_at_fermi_level_per_eV_per_atom": 0.69, "unenhanced_sommerfeld_coefficient_mJ_per_K2_per_mol_of_atoms": 1.62, "density_g_per_cm3": 10.3, "volume_Å3_per_atom": 19.59, "magnetic_order": "ferromagnetic", "kind_of_order_is_decided_in_this_method": true, "net_moment_μB_per_formula_unit": 11.09, "formation_energy_with_spin_orbit_eV_per_atom": -0.567, "band_gap_with_spin_orbit_eV": 0.0, "states_at_fermi_level_with_spin_orbit_per_eV_per_atom": 0.83, "dimensions_of_bonding": 3, "is_polar": false, "nearest_neighbours_Å": {"Cu–Si": 2.43, "Pu–Si": 2.96}, "neighbours": {"Pu1": "7 Si at 2.96 to 3.33 Å, 4 Cu (2 at 3.04, 1 at 3.06 and 1 at 3.08 Å) and 5 Pu at 3.54 to 3.71 Å", "Pu2": "6 Si at 2.99 to 3.10 Å, 2 Cu at 3.35 Å and 7 Pu at 3.43 to 3.71 Å", "Cu": "4 Si (1 at 2.43, 2 at 2.46 and 1 at 2.55 Å), 6 Pu at 3.04 to 3.35 Å and 2 Cu at 3.32 Å", "Si1": "3 Cu (2 at 2.46 and 1 at 2.55 Å), 1 Si at 2.57 Å and 6 Pu at 3.01 to 3.33 Å", "Si2": "1 Cu at 2.43 Å, 1 Si at 2.44 Å (Cu–Si–Si 123°) and 7 Pu at 2.96 to 3.10 Å"}, "lowest_mixture_of_other_formulas": [{"formula": "PuCuSi", "space_group": "P6_3/mmc", "share_of_atoms": 0.6, "formation_energy_eV_per_atom": -0.502, "structure_is_by_analogy": true}, {"formula": "PuSi", "space_group": "Pnma", "share_of_atoms": 0.4, "formation_energy_eV_per_atom": -0.68, "structure_is_from": "the Materials Project"}], "energy_above_that_mixture_meV_per_atom": 8}, "structure": {"cell": {"a": 10.4, "b": 4.264, "c": 10.092, "beta": 118.89}, "sites": [["Pu", "4i", -0.0007, 0, 0.1748], ["Pu", "4i", 0.1885, 0, 0.5919], ["Cu", "4i", 0.2761, 0, 0.1369], ["Si", "4i", 0.3593, 0, 0.9374], ["Si", "4i", 0.4995, 0, 0.6208]], "relaxed_in": "r²SCAN", "before_relaxation": {"source": "a calculated one from the Alexandria database", "space_group": "C2/m", "cell": {"a": 10.273, "b": 4.263, "c": 10.167, "beta": 119.84}, "sites": [["Pu", "4i", 0.0044, 0, 0.1809], ["Pu", "4i", 0.1906, 0, 0.5979], ["Cu", "4i", 0.2745, 0, 0.137], ["Si", "4i", 0.3608, 0, 0.9408], ["Si", "4i", 0.4978, 0, 0.6194]]}}, "notes_on_the_results": {"notes": ["The formation energy is relative to distorted δ-Pu (not its usual form, antiferromagnetic in r²SCAN, unlike the real metal), fcc Cu and diamond Si.", "The relaxed crystal is itself among the listed phases, one from Alexandria."]}, "run_times": {"relaxation_and_ground_state": ["The learned potential PET-OMat, first guess at the structure, which DFT may not use (10 atoms): 8 s on 4 vCPUs (AMD EPYC).", "r²SCAN single point (10 atoms, 64 k-points, spin-polarised): 38 s on 4 vCPUs (AMD EPYC).", "r²SCAN single point, 29 runs (spin-polarised): from 19 s (10 atoms, 192 k-points, light settings) to 6.5 min (20 atoms, 96 k-points, light settings) on 16 vCPUs, summing to 44 min.", "r²SCAN single point (20 atoms, 256 k-points, spin-polarised): 8.4 min on 32 vCPUs (AMD EPYC).", "r²SCAN relaxation, 3 runs (spin-polarised): from 3.5 min (20 atoms, 108 k-points, 7 steps) to 6.6 min (20 atoms, 120 k-points, 7 steps) on 16 vCPUs, summing to 14 min.", "r²SCAN relaxation (20 atoms, 256 k-points, spin-polarised, 6 steps): 25 min on 32 vCPUs (AMD EPYC).", "r²SCAN single point, with its SCF unconverged (20 atoms, 256 k-points, spin-polarised): 9.8 min on 16 vCPUs (Intel Xeon).", "r²SCAN relaxation, with its SCF unconverged (20 atoms, 256 k-points, spin-polarised): 10 min on 16 vCPUs (Intel Xeon).", "r²SCAN single point with band energies (10 atoms, 512 k-points, bands at 315 k-points, spin-polarised): 3.7 min on 16 vCPUs (Intel Xeon).", "r²SCAN single point with density of states (10 atoms, 135 k-points, 1,080-point k-mesh for the density of states, spin-polarised): 87 s on 16 vCPUs (Intel Xeon).", "r²SCAN+SOC single point with density of states (10 atoms, 135 k-points, 1,080-point k-mesh for the density of states): 7.3 min on 16 vCPUs (Intel Xeon).", "Together these used 42 vCPU-hours."]}}